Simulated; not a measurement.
{"formula": "Ti6IrAs2", "space_group": "P-62m", "property": "magnetic moments under pressure", "method": {"name": "r²SCAN, from cells of slightly less and more volume with the shape and atoms relaxed, at 0 K", "program": "dft", "known_error": "In our tests of r²SCAN on three strongly magnetic metals, the net moment's fall with pressure was within 12% of the measured one in two of them, but three times too small in YFe₂, and in 29 crystals whose d ln m/d ln V was 1 or more, another meta-GGA found no magnetic order in half, and typically differed by a factor of two in the rest."}, "notes": ["The values leave out spin–orbit coupling."], "caution": "The crystal's structure or ground state is in some doubt; see the notes after the results.", "values": {"log_moment_slope_with_log_volume": 13.0, "hydrostatic_bulk_modulus_GPa": 143}, "structure": {"cell": {"a": 7.052, "c": 3.386}, "sites": [["Ti", "3f", 0.4127, 0, 0], ["Ti", "3g", 0.7385, 0, 0.5], ["Ir", "1a", 0, 0, 0], ["As", "2d", "1/3", "2/3", 0.5]], "relaxed_in": "r²SCAN", "starting_structure": "a guess, made by putting other elements into a structure that a learned potential had relaxed, and scaling its cell"}, "ground_state": {"method": "r²SCAN", "program": "dft", "energy_above_hull_meV_per_atom": 49, "magnetic_order": "antiferromagnetic"}, "notes_on_the_results": {"notes": ["With 2% less and more volume (steps of 0.02 in ln V), and the shape and atoms relaxed, in the same magnetic order, the pressure changes by +2.98 and −2.73 GPa, which is a bulk modulus of 143 GPa. Each 1% of volume changes a by 0.26% and c by 0.49%.", "The integral of the spin density's size, which is 0.18 μB per atom, changes by −27.77% when squeezed and by +24.14% when stretched, so d ln m/d ln V is 12.98.", "The remaining notes are on the crystal's structure and ground state.", "DFT often gives a metal weak moments that the real one lacks, so this one's may not be real.", "In its magnetic order, a distortion strains the crystal by up to 0.2%, which is averaged out in the structure that is given."]}, "run_times": {"this_property": ["r²SCAN relaxation in a fixed cell, 8 runs (18 atoms, 300 k-points, spin-polarised): from 1.9 min (2 steps) to 4.2 min (4 steps) on 16 vCPUs (Intel Xeon), summing to 23 min."]}}